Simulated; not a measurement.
{"property": "hyperfine couplings of a paramagnetic defect, as ESR and ENDOR would see them", "host": "wurtzite GaN", "formula": "GaN", "defect": "Mg on a site of Ga next to an interstitial F", "symbol": "Mg_Ga–F_i", "charge": -1, "spin_S": "1/2", "method": "Every coupling is calculated by DFT, and not measured, in the plane-wave PAW program VASP 6.6.1 (a patched build), with the tensors as in Szász, Hornos, Marsman and Gali (Phys. Rev. B 88, 075202). Each is under its method's name: the screened hybrid HSE06; DD-PBE0, an unscreened hybrid with a share of 1/ε∞ = 0.184 of exact exchange (with ε∞ from r²SCAN in our DFT code); the meta-GGA r²SCAN; or the GGA PBEsol. With less exact exchange a trapped carrier tends to spread further. The cell has 156 sites, on r²SCAN's lattice from our DFT code, with the Γ point alone, a cutoff of 405 eV and the PAW files F, Ga_d_GW, Mg_pv and N. The starting structure and the spin came from an earlier search over sites, shapes and spins, in r²SCAN and HSE06 in our DFT code. HSE06 relaxed it at that spin, aiming at forces under 0.05 eV/Å. Each method was then made self-consistent at that one structure and spin, from HSE06's orbitals. To show the one k-point's error, which is probably smaller in the hybrids, PBEsol was also run on a 2×2×2 Monkhorst–Pack mesh. The contact term includes VASP's perturbative term for the core's polarisation at F and N, which VASP finds with a GGA's potential in every method. It leaves out the frozen core's polarisation at Ga and Mg. The calculation is scalar-relativistic, with no spin–orbit coupling, and so has no g shift and no orbital term. It has no vibrations either. Nuclear spins, moments and abundances are from EasySpin's table, after Stone (IAEA INDC(NDS)-0658 and 0650).", "lab_check": "For nuclei other than transition-metal guests' own, the method passed its check against 73 measured couplings of 45 centres: HSE06's median error in a coupling's size was 7%, with 65 within 30%. DD-PBE0's was 7%, r²SCAN's 10% and PBEsol's 19%. HSE06's median error in 16 measured quadrupole couplings' sizes was 8%, and 58 of 71 centres had the point group of their source's model. Signs weren't checked, and many of the measured values were read from abstracts or from others' tables. Another 8 measured centres have no finished calculation.", "known_error": "In tests in HSE06 on a few centres, the largest coupling of the atom with the most spin changed by up to 7% in a cell twice as large (5 centres, in SiC, AlN, Si₃N₄ and HfO₂), by up to 3% with a higher cutoff and finer grids (9 centres), and by under 1% when relaxed further (10). In the first two of those tests, weaker couplings changed by up to 11% and 6%. All of those were at the Γ point. For five more centres in smaller cells of InGaZnO₄, In₂O₃ and ZnO, three of them at a mean-value point, the higher cutoff and finer grids changed none by over 4%. In narrower gaps the spin reaches further, and the errors are larger: for Se⁺ in Si, in PBEsol, 512 sites on a mesh changed the nearest Si's coupling by about 20%, and a weaker one by over a factor of two. Each PAW file was tested on a few small radicals or free ions, against all-electron X2C in PySCF in the same functional, with the coupling's operator by our own code. Each isotope below has VASP's error in a for the worst test with s-like spin, and for the worst with pure p or d spin, whose a comes from polarisation alone, where there was such a test. Those errors are percentages of the all-electron HSE06 value, and a positive one lies on the side away from zero. With p or d spin, much of r²SCAN's and PBEsol's difference from HSE06 in a is this error in the core's treatment, so b and the atoms' spins compare the functionals more fairly. The field gradients weren't tested in that way. Quadrupole couplings of B, Zn, Ga, Ge and In may be somewhat off. Searching 61 defects again, with three times the random moves, found a lower state at 7 of their 183 stable charges (4%).", "definitions": "Couplings are for H = S·A·I, with the state's whole spin S, and include the sign of the isotope's magnetic moment. The isotropic part a is the contact term. The axial part b is half of the dipolar principal value of largest size, so an axial tensor has a + 2b along its axis and a − b across it. At g = 2, 28.0 MHz splits a line by 1 mT. Vzz is the electric field gradient's principal value of largest size, and η is |Vxx − Vyy|/|Vzz|. In the methods other than HSE06, b and Vzz are from the principal values whose axes lie nearest to HSE06's. An atom's spin is the net spin, in electrons, of all the space that is nearer to it than to any other atom, so a vacancy's is shared among its neighbours. The parts by angular momentum are those within its PAW sphere, which misses much of a diffuse orbital and can take in some of a neighbour's. Places are in Å from the defect's middle. They and the axes are in the Cartesian frame of the primitive cell below. A small v is a vacancy.", "structure_in_HSE06": {"in_words": "One Mg lies 0.40 Å from a 4-fold site of Ga, with 1 F at 1.85 Å and 3 N at 2.00 to 2.04 Å. One F lies between the sites, with 1 Mg at 1.85 Å, 6 N at 2.18 to 2.75 Å and 4 Ga at 2.23 to 2.44 Å. Those two atoms are 1.85 Å apart.", "atoms_as_element_x_y_z_spin": ["Mg -0.58 -0.33 -0.64 0.00", "F 0.58 0.33 0.64 0.08", "N -2.30 -1.32 -0.92 0.01", "N -0.69 1.67 -1.04 0.00", "N 1.10 -1.43 -1.04 0.00", "N -0.71 -0.41 2.23 0.80", "Ga 0.91 2.36 -0.24 0.00", "Ga 2.50 -0.39 -0.24 0.00", "Ga 1.01 -1.29 2.40 -0.01", "N 2.61 -0.40 1.75 0.00", "N 0.96 2.46 1.75 0.00", "Ga -0.62 1.53 2.40 -0.01"]}, "spin_on_all_atoms_by_element": {"HSE06": {"F": 0.07, "Ga": -0.01, "Mg": 0.0, "N": 0.94}, "DD-PBE0": {"F": 0.08, "Ga": -0.01, "Mg": 0.0, "N": 0.93}, "r²SCAN": {"F": 0.08, "Ga": -0.01, "Mg": 0.0, "N": 0.93}, "PBEsol": {"F": 0.09, "Ga": 0.01, "Mg": 0.0, "N": 0.9}, "PBEsol on the mesh": {"F": 0.09, "Ga": 0.01, "Mg": 0.0, "N": 0.9}}, "isotopes": {"¹⁹F": {"I": "1/2", "γ/2π_MHz/T": 40.078, "natural_abundance_percent": 100.0, "tests_on_radicals": {"with s-like spin": {"all_electron_a_in_HSE06_MHz": 999, "VASP's_error_percent": {"HSE06": -1, "r²SCAN": 7, "PBEsol": 0}}, "with pure p spin": {"all_electron_a_in_HSE06_MHz": 153, "VASP's_error_percent": {"HSE06": 32, "r²SCAN": 205, "PBEsol": 59}}, "VASP's_error_in_b_in_HSE06_percent": 1}}, "²⁵Mg": {"I": "5/2", "γ/2π_MHz/T": -2.608, "Q_barn": 0.199, "natural_abundance_percent": 10.0, "tests_on_radicals": {"with s-like spin": {"all_electron_a_in_HSE06_MHz": -177, "VASP's_error_percent": {"HSE06": 0, "r²SCAN": -6, "PBEsol": 0}}, "VASP's_error_in_b_in_HSE06_percent": 1}}, "¹⁴N": {"I": "1", "γ/2π_MHz/T": 3.078, "Q_barn": 0.02044, "natural_abundance_percent": 99.632, "tests_on_radicals": {"with s-like spin": {"all_electron_a_in_HSE06_MHz": 127, "VASP's_error_percent": {"HSE06": 2, "r²SCAN": 13, "PBEsol": 5}}, "with pure p spin": {"all_electron_a_in_HSE06_MHz": 26.2, "VASP's_error_percent": {"HSE06": 6, "r²SCAN": 67, "PBEsol": 22}}, "VASP's_error_in_b_in_HSE06_percent": 3}}, "⁶⁹Ga": {"I": "3/2", "γ/2π_MHz/T": 10.248, "Q_barn": 0.171, "natural_abundance_percent": 60.108, "tests_on_radicals": {"with s-like spin": {"all_electron_a_in_HSE06_MHz": 1783, "VASP's_error_percent": {"HSE06": -1, "r²SCAN": -3, "PBEsol": 0}}, "with pure p spin": {"all_electron_a_in_HSE06_MHz": -310, "VASP's_error_percent": {"HSE06": 22, "r²SCAN": 31, "PBEsol": 5}}, "VASP's_error_in_b_in_HSE06_percent": -2}}}, "about_the_shells": "No symmetry was imposed on the runs. The approximate point group has those of the crystal's operations that keep the nearby atoms within 0.07 Å (0.2 Å in a flexible network, if its bonds match), and the main spins and their couplings within 15%, in HSE06 or on a mesh if one was run. Spins and tensors are averaged over it, since the supercell and its k-point often have less symmetry than the defect. Where they split like nuclei by more than that, the group found is too low. A shell is the nuclei of one element that lie about as far from the defect's middle and whose principal values match within about 5% of the largest, by symmetry or by chance. Its values are their mean, and its place, neighbours and axis are those of one of them. Only the defect's own atoms, those with the most spin and the most strongly coupled are given, and none that lies nearly as close to the defect's image in the next cell. The values are for one frozen structure, whose spin can be gathered on fewer atoms than ESR finds. A real centre that hops or tunnels between like distortions shows their average, and one on another of the host's sites may differ.", "approximate_point_group": "Cs", "shells": [{"nucleus": "¹⁹F", "count": 1, "role": "the defect's own", "place_Å": "0.58 0.33 0.64", "from_the_nearest_atom_with_the_most_spin_Å": 2.18, "neighbours": "1 Mg at 1.85 Å", "spin_on_each_atom": {"HSE06": 0.075, "DD-PBE0": 0.079, "r²SCAN": 0.08, "PBEsol": 0.093, "PBEsol on the mesh": 0.094}, "spin_in_its_sphere_in_HSE06": {"s": 0.003, "p": 0.068}, "isotropic_a_MHz": {"HSE06": 279, "DD-PBE0": 261, "r²SCAN": 288, "PBEsol": 194, "PBEsol on the mesh": 195}, "core's_part_of_a_in_HSE06_MHz": -102, "axial_b_MHz": {"HSE06": 152, "DD-PBE0": 158, "r²SCAN": 160, "PBEsol": 179, "PBEsol on the mesh": 180}, "principal_values_in_HSE06_MHz": [583, 128, 126], "axis_of_b_in_HSE06": "0.68 0.39 -0.62"}, {"nucleus": "²⁵Mg", "count": 1, "role": "the defect's own", "place_Å": "-0.58 -0.33 -0.64", "from_the_nearest_atom_with_the_most_spin_Å": 2.88, "neighbours": "1 F at 1.85 Å and 3 N at 2.00 to 2.04 Å", "spin_on_each_atom": {"HSE06": 0.002, "DD-PBE0": 0.002, "r²SCAN": 0.002, "PBEsol": 0.003, "PBEsol on the mesh": 0.003}, "spin_in_its_sphere_in_HSE06": {"s": -0.001}, "isotropic_a_MHz": {"HSE06": 1.31, "DD-PBE0": 1.26, "r²SCAN": 1.2, "PBEsol": 0.6, "PBEsol on the mesh": 0.7}, "axial_b_MHz": {"HSE06": -0.21, "DD-PBE0": -0.21, "r²SCAN": -0.18, "PBEsol": -0.2, "PBEsol on the mesh": -0.2}, "principal_values_in_HSE06_MHz": [1.54, 1.5, 0.9], "axis_of_b_in_HSE06": "0.02 0.01 1.00", "quadrupole_coupling_eQVzz/h_MHz": {"HSE06": 23.4, "DD-PBE0": 23.1, "r²SCAN": 23.3, "PBEsol": 21.9, "PBEsol on the mesh": 21.9}, "η_in_HSE06": 0.36}, {"nucleus": "¹⁴N", "count": 1, "role": "the one with the most spin in HSE06", "place_Å": "-0.71 -0.41 2.23", "neighbours": "3 Ga at 1.89 to 1.95 Å", "spin_on_each_atom": {"HSE06": 0.802, "DD-PBE0": 0.783, "r²SCAN": 0.779, "PBEsol": 0.693, "PBEsol on the mesh": 0.697}, "spin_in_its_sphere_in_HSE06": {"s": 0.022, "p": 0.537}, "isotropic_a_MHz": {"HSE06": 32.3, "DD-PBE0": 29.7, "r²SCAN": 57.7, "PBEsol": 24.0, "PBEsol on the mesh": 24.0}, "core's_part_of_a_in_HSE06_MHz": -39.5, "axial_b_MHz": {"HSE06": 38.7, "DD-PBE0": 38.0, "r²SCAN": 38.2, "PBEsol": 33.3, "PBEsol on the mesh": 33.5}, "principal_values_in_HSE06_MHz": [110, -6.41, -6.23], "axis_of_b_in_HSE06": "-0.19 -0.11 0.97", "quadrupole_coupling_eQVzz/h_MHz": {"HSE06": 4.03, "DD-PBE0": 3.91, "r²SCAN": 3.79, "PBEsol": 3.16, "PBEsol on the mesh": 3.19}, "η_in_HSE06": 0.02}, {"nucleus": "⁶⁹Ga", "count": 1, "place_Å": "-2.35 -1.35 2.38", "from_the_nearest_atom_with_the_most_spin_Å": 1.89, "neighbours": "4 N at 1.89 to 1.96 Å", "spin_on_each_atom": {"HSE06": -0.002, "DD-PBE0": -0.001, "r²SCAN": -0.004, "PBEsol": 0.002, "PBEsol on the mesh": 0.002}, "spin_in_its_sphere_in_HSE06": {"s": -0.006, "p": -0.009, "d": 0.011}, "isotropic_a_MHz": {"HSE06": -101, "DD-PBE0": -96.1, "r²SCAN": -102, "PBEsol": -81.8, "PBEsol on the mesh": -81.8}, "axial_b_MHz": {"HSE06": 3.13, "DD-PBE0": 3.2, "r²SCAN": 2.61, "PBEsol": 2.92, "PBEsol on the mesh": 2.94}, "principal_values_in_HSE06_MHz": [-105, -104, -94.8], "axis_of_b_in_HSE06": "0.85 0.49 0.17", "quadrupole_coupling_eQVzz/h_MHz": {"HSE06": 18.8, "DD-PBE0": 18.8, "r²SCAN": 18.5, "PBEsol": 18.6, "PBEsol on the mesh": 18.6}, "η_in_HSE06": 0.29}, {"nucleus": "⁶⁹Ga", "count": 2, "place_Å": "-0.62 1.53 2.40", "from_the_nearest_atom_with_the_most_spin_Å": 1.95, "neighbours": "4 N at 1.95 to 1.96 Å", "spin_on_each_atom": {"HSE06": -0.007, "DD-PBE0": -0.006, "r²SCAN": -0.008, "PBEsol": -0.005, "PBEsol on the mesh": -0.005}, "spin_in_its_sphere_in_HSE06": {"s": -0.004, "p": -0.01, "d": 0.004}, "isotropic_a_MHz": {"HSE06": -75.7, "DD-PBE0": -71.3, "r²SCAN": -75.3, "PBEsol": -65.8, "PBEsol on the mesh": -64.4}, "axial_b_MHz": {"HSE06": -1.89, "DD-PBE0": -1.69, "r²SCAN": -2.3, "PBEsol": -1.4, "PBEsol on the mesh": -1.4}, "principal_values_in_HSE06_MHz": [-79.4, -74.4, -73.1], "axis_of_b_in_HSE06": "-0.06 1.00 0.00", "quadrupole_coupling_eQVzz/h_MHz": {"HSE06": 18.6, "DD-PBE0": 18.3, "r²SCAN": 18.1, "PBEsol": 16.9, "PBEsol on the mesh": 16.9}, "η_in_HSE06": 0.62}, {"nucleus": "⁶⁹Ga", "count": 1, "place_Å": "-0.64 -0.37 4.93", "from_the_nearest_atom_with_the_most_spin_Å": 2.7, "neighbours": "4 N at 1.95 to 1.96 Å", "spin_on_each_atom": {"HSE06": -0.001, "DD-PBE0": -0.001, "r²SCAN": -0.002, "PBEsol": 0.001, "PBEsol on the mesh": 0.001}, "spin_in_its_sphere_in_HSE06": {"s": -0.002, "p": -0.004, "d": 0.002}, "isotropic_a_MHz": {"HSE06": -24.7, "DD-PBE0": -22.1, "r²SCAN": -24.5, "PBEsol": -12.5, "PBEsol on the mesh": -13.2}, "axial_b_MHz": {"HSE06": 0.72, "DD-PBE0": 0.72, "r²SCAN": 0.62, "PBEsol": 0.86, "PBEsol on the mesh": 0.9}, "principal_values_in_HSE06_MHz": [-25.9, -24.9, -23.3], "axis_of_b_in_HSE06": "-0.35 -0.20 0.92", "quadrupole_coupling_eQVzz/h_MHz": {"HSE06": 4.99, "DD-PBE0": 4.9, "r²SCAN": 4.99, "PBEsol": 4.56, "PBEsol on the mesh": 4.68}, "η_in_HSE06": 0.76}, {"nucleus": "¹⁴N", "count": 1, "place_Å": "-2.26 -1.30 4.34", "from_the_nearest_atom_with_the_most_spin_Å": 2.77, "neighbours": "4 Ga at 1.94 to 1.96 Å", "spin_on_each_atom": {"HSE06": 0.073, "DD-PBE0": 0.076, "r²SCAN": 0.08, "PBEsol": 0.092, "PBEsol on the mesh": 0.092}, "spin_in_its_sphere_in_HSE06": {"s": 0.006, "p": 0.053}, "isotropic_a_MHz": {"HSE06": 13.4, "DD-PBE0": 13.0, "r²SCAN": 15.1, "PBEsol": 12.0, "PBEsol on the mesh": 12.3}, "core's_part_of_a_in_HSE06_MHz": -3.83, "axial_b_MHz": {"HSE06": 4.01, "DD-PBE0": 4.18, "r²SCAN": 4.39, "PBEsol": 4.77, "PBEsol on the mesh": 4.75}, "principal_values_in_HSE06_MHz": [21.4, 9.47, 9.35], "axis_of_b_in_HSE06": "-0.52 -0.30 0.80", "quadrupole_coupling_eQVzz/h_MHz": {"HSE06": 0.22, "DD-PBE0": 0.2, "r²SCAN": 0.19, "PBEsol": 0.15, "PBEsol on the mesh": 0.14}, "η_in_HSE06": 0.01}, {"nucleus": "⁶⁹Ga", "count": 2, "place_Å": "-2.23 -3.14 4.95", "from_the_nearest_atom_with_the_most_spin_Å": 4.15, "neighbours": "4 N at 1.94 to 1.95 Å", "spin_on_each_atom": {"HSE06": 0.002, "DD-PBE0": 0.003, "r²SCAN": 0.003, "PBEsol": 0.004, "PBEsol on the mesh": 0.004}, "spin_in_its_sphere_in_HSE06": {"p": 0.001, "d": 0.001}, "isotropic_a_MHz": {"HSE06": -3.1, "DD-PBE0": -2.67, "r²SCAN": -4.21, "PBEsol": -2.43, "PBEsol on the mesh": -1.58}, "axial_b_MHz": {"HSE06": 1.61, "DD-PBE0": 1.75, "r²SCAN": 1.82, "PBEsol": 2.23, "PBEsol on the mesh": 2.25}, "principal_values_in_HSE06_MHz": [-4.92, -4.49, 0.12], "axis_of_b_in_HSE06": "-0.22 0.97 -0.12", "quadrupole_coupling_eQVzz/h_MHz": {"HSE06": -1.35, "DD-PBE0": -1.35, "r²SCAN": -1.36, "PBEsol": -1.43, "PBEsol on the mesh": -1.42}, "η_in_HSE06": 0.61}], "agreement_between_methods": {"about": "Each is against HSE06. The overlap is 1 − Σ|s − s′|/Σ(|s| + |s′|) over all atoms, and is 1 where their spins are the same. The counts and the mean are over the shells above that have a principal value of 5 MHz or more in HSE06, and the mean is of the changes' sizes, in the principal value whose axis lies nearest to that of HSE06's largest.", "DD-PBE0": {"overlap_of_the_atoms'_spins": 0.98, "shells_with_the_same_sign_of_a": "6 of 6", "same_strongest_shell": true, "mean_change_in_the_largest_principal_value_percent": 4}, "r²SCAN": {"overlap_of_the_atoms'_spins": 0.97, "shells_with_the_same_sign_of_a": "6 of 6", "same_strongest_shell": true, "mean_change_in_the_largest_principal_value_percent": 7}, "PBEsol": {"overlap_of_the_atoms'_spins": 0.9, "shells_with_the_same_sign_of_a": "6 of 6", "same_strongest_shell": true, "mean_change_in_the_largest_principal_value_percent": 17}}, "host_crystal": {"space_group": "P6_3mc", "primitive_cell_Å": ["3.1839 0.0000 0.0000", "-1.5920 2.7574 0.0000", "0.0000 0.0000 5.1846"], "supercell_matrix": [[3, -1, 1], [-2, -3, 2], [1, -2, -2]], "nearest_image_Å": 12.6}, "run_times": ["a rough start in PBEsol or PBEsol+U, an HSE06 relaxation, and the couplings in HSE06 and then in the three other methods, and in PBEsol on a mesh, in VASP (157 atoms): 6,427 s on 32 vCPUs (Intel Xeon)."]}